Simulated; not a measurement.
{"formula": "RbLiTeCl6", "space_group": "P312", "property": "spin–orbit splittings at the band edges", "method": {"name": "r²SCAN with spin–orbit coupling", "program": "dft", "known_error": "In our tests on 11 semiconductors with no atom heavier than tellurium, r²SCAN's split-off energies were typically 5% under the measured ones (in Carrier and Wei, arXiv:cond-mat/0403409), while its gaps are usually too narrow, and its spin splittings have had only one test against measurement (Sakano et al., arXiv:1205.3005)."}, "notes": ["The bands, and so the gap, were made self-consistent with spin–orbit coupling, with no atom moved.", "Coordinates of k are in the reciprocal axes of the conventional cell.", "The remaining notes are on the crystal's structure and ground state.", "The gap of a halide in r²SCAN+rVV10 is typically 25 to 35% too narrow, by our tests.", "With spin–orbit coupling a gap in r²SCAN+rVV10 is usually too narrow, so it needn't be nearer the real one than the gap without."], "values": {"r²SCAN_gap_without_the_coupling_eV": 3.33, "r²SCAN_gap_with_the_coupling_eV": 2.97, "valence_top_at": "near k = (0.2, 0.17, 0.46)", "conduction_bottom_at": "near k = (0.33, 0.33, 0.25)", "valence_spin_splitting_meV": 12, "conduction_spin_splitting_meV": 250}, "structure": {"cell": {"a": 6.586, "c": 7.219}, "sites": [["Rb", "1a", 0, 0, 0], ["Li", "1d", "1/3", "2/3", 0.5], ["Te", "1f", "2/3", "1/3", 0.5], ["Cl", "6l", 0.3683, -0.0004, 0.7033]], "relaxed_in": "r²SCAN+rVV10", "starting_structure": "a calculated one from the Alexandria database"}, "ground_state": {"method": "r²SCAN+rVV10", "program": "dft", "energy_above_hull_meV_per_atom": 42, "magnetic_order": "none"}, "notes_on_the_results": {"notes": ["Without the coupling, neither edge is a threefold level that lies clear of the other bands, so no split-off energy is given.", "Spins at the valence edge: the band's two branches lie 12 meV apart. The edge is a valley away from the k-points at which time reversal makes them meet, so it has no linear coefficient.", "Spins at the conduction edge: the band's two branches lie 248 meV apart, with their spins along [0 0 1]. The edge is a valley away from the k-points at which time reversal makes them meet, so it has no linear coefficient. Of such points the band comes nearest to the edge at A, 115 meV higher, near which its branches part by 2αk, with α of 0.25 eV Å across [0 0 1] and 0.10 along it."]}, "run_times": {"this_property": ["r²SCAN single point, 2 runs (9 atoms): 18 s (4×4×4 k-mesh) and 25 s (180 k-points) on 4 vCPUs (Intel Xeon).", "r²SCAN single point with band energies, 3 runs (9 atoms, 4×4×4 k-mesh): from 16 s (bands at 24 k-points) to 21 s (bands at 47 k-points) on 4 vCPUs (Intel Xeon), summing to 57 s.", "r²SCAN+SOC single point with band energies (9 atoms, 4×4×4 k-mesh, with a search for the band edges over many further k-points): 57 s on 16 vCPUs (Intel Xeon).", "Together these used 22 vCPU-minutes."]}}